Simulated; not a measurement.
{"property": "hyperfine couplings of a paramagnetic defect, as ESR and ENDOR would see them", "host": "wurtzite ZnO", "formula": "ZnO", "defect": "K on a site of Zn", "symbol": "K_Zn", "charge": 0, "spin_S": "1/2", "method": "Every coupling is calculated by DFT, and not measured, in the plane-wave PAW program VASP 6.6.1 (a patched build), with the tensors as in Szász, Hornos, Marsman and Gali (Phys. Rev. B 88, 075202). Each is under its method's name: the screened hybrid HSE06; DD-PBE0, an unscreened hybrid with a share of 1/ε∞ = 0.229 of exact exchange (with ε∞ from r²SCAN in our DFT code); the meta-GGA r²SCAN; or the GGA PBEsol. With less exact exchange a trapped carrier tends to spread further. The cell has 140 sites, on r²SCAN's lattice from our DFT code, with the Γ point alone, a cutoff of 400 eV and the PAW files K_sv, O and Zn_GW. The starting structure and the spin came from an earlier search over sites, shapes and spins, in r²SCAN and HSE06 in our DFT code. HSE06 relaxed it at that spin, aiming at forces under 0.05 eV/Å. Each method was then made self-consistent at that one structure and spin, from HSE06's orbitals. To show the one k-point's error, which is probably smaller in the hybrids, PBEsol was also run on a 2×2×2 Monkhorst–Pack mesh. The contact term includes VASP's perturbative term for the core's polarisation at O, which VASP finds with a GGA's potential in every method. It leaves out the frozen core's polarisation at K and Zn. The calculation is scalar-relativistic, with no spin–orbit coupling, and so has no g shift and no orbital term. It has no vibrations either. Nuclear spins, moments and abundances are from EasySpin's table, after Stone (IAEA INDC(NDS)-0658 and 0650). For Zn the quadrupole moment is from Stone's later table (INDC(NDS)-0833).", "lab_check": "For nuclei other than transition-metal guests' own, the method passed its check against 73 measured couplings of 45 centres: HSE06's median error in a coupling's size was 7%, with 65 within 30%. DD-PBE0's was 7%, r²SCAN's 10% and PBEsol's 19%. HSE06's median error in 16 measured quadrupole couplings' sizes was 8%, and 58 of 71 centres had the point group of their source's model. Signs weren't checked, and many of the measured values were read from abstracts or from others' tables. Another 8 measured centres have no finished calculation.", "known_error": "In tests in HSE06 on a few centres, the largest coupling of the atom with the most spin changed by up to 7% in a cell twice as large (5 centres, in SiC, AlN, Si₃N₄ and HfO₂), by up to 3% with a higher cutoff and finer grids (9 centres), and by under 1% when relaxed further (10). In the first two of those tests, weaker couplings changed by up to 11% and 6%. All of those were at the Γ point. For five more centres in smaller cells of InGaZnO₄, In₂O₃ and ZnO, three of them at a mean-value point, the higher cutoff and finer grids changed none by over 4%. In narrower gaps the spin reaches further, and the errors are larger: for Se⁺ in Si, in PBEsol, 512 sites on a mesh changed the nearest Si's coupling by about 20%, and a weaker one by over a factor of two. Each PAW file was tested on a few small radicals or free ions, against all-electron X2C in PySCF in the same functional, with the coupling's operator by our own code. Each isotope below has VASP's error in a for the worst test with s-like spin, and for the worst with pure p or d spin, whose a comes from polarisation alone, where there was such a test. Those errors are percentages of the all-electron HSE06 value, and a positive one lies on the side away from zero. With p or d spin, much of r²SCAN's and PBEsol's difference from HSE06 in a is this error in the core's treatment, so b and the atoms' spins compare the functionals more fairly. The field gradients weren't tested in that way. Quadrupole couplings of B, Zn, Ga, Ge and In may be somewhat off. Searching 47 defects again, with three times the random moves, found a state that was over 0.1 eV lower at 5 of their 154 stable charges (3%), all in oxides.", "definitions": "Couplings are for H = S·A·I, with the state's whole spin S, and include the sign of the isotope's magnetic moment. The isotropic part a is the contact term. The axial part b is half of the dipolar principal value of largest size, so an axial tensor has a + 2b along its axis and a − b across it. At g = 2, 28.0 MHz splits a line by 1 mT. Vzz is the electric field gradient's principal value of largest size, and η is |Vxx − Vyy|/|Vzz|. In the methods other than HSE06, b and Vzz are from the principal values whose axes lie nearest to HSE06's. An atom's spin is the net spin, in electrons, of all the space that is nearer to it than to any other atom, so a vacancy's is shared among its neighbours. The parts by angular momentum are those within its PAW sphere, which misses much of a diffuse orbital and can take in some of a neighbour's. Places are in Å from the defect's middle. They and the axes are in the Cartesian frame of the primitive cell below. A small v is a vacancy.", "notes": ["In PBEsol and PBEsol on the mesh most of the spin has spread or moved to other atoms than HSE06's, as when the level falls in a band, so the values there aren't of the same state."], "structure_in_HSE06": {"in_words": "One K lies on a 4-fold site of Zn, with 5 O at 2.39 to 3.16 Å.", "atoms_as_element_x_y_z_spin": ["K 0.00 0.00 0.00 0.02", "O 0.00 -2.25 -0.79 0.84", "O -1.90 1.28 -0.72 0.01", "O 1.90 1.28 -0.72 0.01", "O 0.00 0.17 2.42 0.00"]}, "spin_on_all_atoms_by_element": {"HSE06": {"K": 0.02, "O": 0.97, "Zn": 0.01}, "DD-PBE0": {"K": 0.02, "O": 0.97, "Zn": 0.01}, "r²SCAN": {"K": 0.01, "O": 0.88, "Zn": 0.11}, "PBEsol": {"K": 0.01, "O": 0.83, "Zn": 0.16}, "PBEsol on the mesh": {"K": 0.01, "O": 0.84, "Zn": 0.15}}, "isotopes": {"³⁹K": {"I": "3/2", "γ/2π_MHz/T": 1.989, "Q_barn": 0.0585, "natural_abundance_percent": 93.2581, "tests_on_radicals": {"with s-like spin": {"all_electron_a_in_HSE06_MHz": 217, "VASP's_error_percent": {"HSE06": -9, "r²SCAN": -9, "PBEsol": -7}}}}, "¹⁷O": {"I": "5/2", "γ/2π_MHz/T": -5.774, "Q_barn": -0.0256, "natural_abundance_percent": 0.038, "tests_on_radicals": {"with s-like spin": {"all_electron_a_in_HSE06_MHz": -275, "VASP's_error_percent": {"HSE06": 3, "r²SCAN": 15, "PBEsol": 6}}, "with pure p spin": {"all_electron_a_in_HSE06_MHz": -58.8, "VASP's_error_percent": {"HSE06": 5, "r²SCAN": 69, "PBEsol": 19}}, "VASP's_error_in_b_in_HSE06_percent": 2}}, "⁶⁷Zn": {"I": "5/2", "γ/2π_MHz/T": 2.669, "Q_barn": 0.122, "natural_abundance_percent": 4.1, "tests_on_radicals": {"with s-like spin": {"all_electron_a_in_HSE06_MHz": 577, "VASP's_error_percent": {"HSE06": -2, "r²SCAN": -1, "PBEsol": 0}}, "VASP's_error_in_b_in_HSE06_percent": 3}}}, "about_the_shells": "No symmetry was imposed on the runs. The approximate point group has those of the crystal's operations that keep the nearby atoms within 0.07 Å (0.2 Å in a flexible network, if its bonds match), and the main spins and their couplings within 15%, in HSE06 or on a mesh if one was run. Spins and tensors are averaged over it, since the supercell and its k-point often have less symmetry than the defect. Where they split like nuclei by more than that, the group found is too low. A shell is the nuclei of one element that lie about as far from the defect's middle and whose principal values match within about 5% of the largest, by symmetry or by chance. Its values are their mean, and its place, neighbours and axis are those of one of them. Only the defect's own atoms, those with the most spin and the most strongly coupled are given, and none that lies nearly as close to the defect's image in the next cell. The values are for one frozen structure, whose spin can be gathered on fewer atoms than ESR finds. A real centre that hops or tunnels between like distortions shows their average, and one on another of the host's sites may differ.", "approximate_point_group": "Cs", "shells": [{"nucleus": "³⁹K", "count": 1, "role": "the defect's own", "place_Å": "0.00 0.00 0.00", "from_the_nearest_atom_with_the_most_spin_Å": 2.39, "neighbours": "5 O at 2.39 to 3.16 Å", "spin_on_each_atom": {"HSE06": 0.023, "DD-PBE0": 0.023, "r²SCAN": 0.011, "PBEsol": 0.011, "PBEsol on the mesh": 0.012}, "spin_in_its_sphere_in_HSE06": {"p": 0.015, "d": 0.003}, "isotropic_a_MHz": {"HSE06": 5.71, "DD-PBE0": 4.76, "r²SCAN": -0.71, "PBEsol": -0.81, "PBEsol on the mesh": -1.64}, "axial_b_MHz": {"HSE06": 4.35, "DD-PBE0": 4.36, "r²SCAN": 2.12, "PBEsol": 1.7, "PBEsol on the mesh": 2.04}, "principal_values_in_HSE06_MHz": [14.4, 1.36, 1.36], "axis_of_b_in_HSE06": "0.00 0.95 0.32", "quadrupole_coupling_eQVzz/h_MHz": {"HSE06": 4.52, "DD-PBE0": 4.47, "r²SCAN": 0.47, "PBEsol": -0.34, "PBEsol on the mesh": 0.28}, "η_in_HSE06": 0.14}, {"nucleus": "¹⁷O", "count": 1, "role": "the one with the most spin in HSE06", "place_Å": "0.00 -2.25 -0.79", "neighbours": "3 Zn at 2.04 to 2.07 Å and 1 K at 2.39 Å", "spin_on_each_atom": {"HSE06": 0.84, "DD-PBE0": 0.822, "r²SCAN": 0.394, "PBEsol": 0.287, "PBEsol on the mesh": 0.311}, "spin_in_its_sphere_in_HSE06": {"s": 0.013, "p": 0.677}, "isotropic_a_MHz": {"HSE06": -55.0, "DD-PBE0": -52.7, "r²SCAN": -47.7, "PBEsol": -14.5, "PBEsol on the mesh": -14.9}, "core's_part_of_a_in_HSE06_MHz": 107, "axial_b_MHz": {"HSE06": -125, "DD-PBE0": -122, "r²SCAN": -58.2, "PBEsol": -40.7, "PBEsol on the mesh": -42.9}, "principal_values_in_HSE06_MHz": [-304, 69.8, 69.7], "axis_of_b_in_HSE06": "0.00 0.96 0.29", "quadrupole_coupling_eQVzz/h_MHz": {"HSE06": -13.1, "DD-PBE0": -12.7, "r²SCAN": -3.02, "PBEsol": -1.02, "PBEsol on the mesh": -0.92}, "η_in_HSE06": 0.01}, {"nucleus": "¹⁷O", "count": 2, "place_Å": "1.63 -4.58 -0.63", "from_the_nearest_atom_with_the_most_spin_Å": 2.85, "neighbours": "4 Zn at 1.93 to 1.99 Å", "spin_on_each_atom": {"HSE06": 0.041, "DD-PBE0": 0.044, "r²SCAN": 0.046, "PBEsol": 0.04, "PBEsol on the mesh": 0.04}, "spin_in_its_sphere_in_HSE06": {"s": 0.001, "p": 0.038}, "isotropic_a_MHz": {"HSE06": -4.35, "DD-PBE0": -3.94, "r²SCAN": -4.64, "PBEsol": -0.93, "PBEsol on the mesh": -0.87}, "core's_part_of_a_in_HSE06_MHz": 6.39, "axial_b_MHz": {"HSE06": -7.6, "DD-PBE0": -8.04, "r²SCAN": -8.16, "PBEsol": -6.76, "PBEsol on the mesh": -6.18}, "principal_values_in_HSE06_MHz": [-19.6, 3.29, 3.22], "axis_of_b_in_HSE06": "-0.46 0.89 -0.03", "quadrupole_coupling_eQVzz/h_MHz": {"HSE06": -0.47, "DD-PBE0": -0.5, "r²SCAN": -0.65, "PBEsol": -0.64, "PBEsol on the mesh": -0.56}, "η_in_HSE06": 0.61}, {"nucleus": "⁶⁷Zn", "count": 2, "place_Å": "1.77 -2.78 0.07", "from_the_nearest_atom_with_the_most_spin_Å": 2.04, "neighbours": "4 O at 1.93 to 2.04 Å", "spin_on_each_atom": {"HSE06": 0.001, "DD-PBE0": 0.001, "r²SCAN": 0.006, "PBEsol": 0.008, "PBEsol on the mesh": 0.008}, "spin_in_its_sphere_in_HSE06": {"s": -0.004, "p": -0.007, "d": 0.011}, "isotropic_a_MHz": {"HSE06": -15.9, "DD-PBE0": -16.0, "r²SCAN": -14.0, "PBEsol": -9.42, "PBEsol on the mesh": -9.82}, "axial_b_MHz": {"HSE06": -1.06, "DD-PBE0": -1.12, "r²SCAN": -1.32, "PBEsol": -1.22, "PBEsol on the mesh": -1.02}, "principal_values_in_HSE06_MHz": [-18.0, -15.8, -13.9], "quadrupole_coupling_eQVzz/h_MHz": {"HSE06": 21.3, "DD-PBE0": 21.1, "r²SCAN": 15.5, "PBEsol": 14.1, "PBEsol on the mesh": 14.4}, "η_in_HSE06": 0.15}, {"nucleus": "⁶⁷Zn", "count": 1, "place_Å": "0.00 -1.75 -2.80", "from_the_nearest_atom_with_the_most_spin_Å": 2.07, "neighbours": "4 O at 1.94 to 2.07 Å", "spin_on_each_atom": {"HSE06": 0.004, "DD-PBE0": 0.005, "r²SCAN": 0.01, "PBEsol": 0.012, "PBEsol on the mesh": 0.012}, "spin_in_its_sphere_in_HSE06": {"s": -0.003, "p": -0.006, "d": 0.013}, "isotropic_a_MHz": {"HSE06": -12.1, "DD-PBE0": -12.3, "r²SCAN": -12.0, "PBEsol": -8.1, "PBEsol on the mesh": -8.78}, "axial_b_MHz": {"HSE06": 1.59, "DD-PBE0": 1.7, "r²SCAN": 2.08, "PBEsol": 1.9, "PBEsol on the mesh": 1.69}, "principal_values_in_HSE06_MHz": [-14.0, -13.3, -8.9], "axis_of_b_in_HSE06": "0.00 0.85 -0.53", "quadrupole_coupling_eQVzz/h_MHz": {"HSE06": 22.4, "DD-PBE0": 22.2, "r²SCAN": 15.7, "PBEsol": 14.5, "PBEsol on the mesh": 14.6}, "η_in_HSE06": 0.26}, {"nucleus": "⁶⁷Zn", "count": 2, "place_Å": "3.27 -5.48 0.02", "from_the_nearest_atom_with_the_most_spin_Å": 4.67, "neighbours": "4 O at 1.95 to 1.98 Å", "spin_on_each_atom": {"HSE06": 0.002, "DD-PBE0": 0.003, "r²SCAN": 0.005, "PBEsol": 0.005, "PBEsol on the mesh": 0.005}, "spin_in_its_sphere_in_HSE06": {"p": 0.001, "d": 0.002}, "isotropic_a_MHz": {"HSE06": -2.25, "DD-PBE0": -2.42, "r²SCAN": -4.58, "PBEsol": -3.12, "PBEsol on the mesh": -2.9}, "axial_b_MHz": {"HSE06": 0.5, "DD-PBE0": 0.54, "r²SCAN": 0.56, "PBEsol": 0.5, "PBEsol on the mesh": 0.59}, "principal_values_in_HSE06_MHz": [-2.9, -2.59, -1.25], "axis_of_b_in_HSE06": "0.84 -0.42 0.34", "quadrupole_coupling_eQVzz/h_MHz": {"HSE06": -4.29, "DD-PBE0": -4.29, "r²SCAN": -3.14, "PBEsol": -2.9, "PBEsol on the mesh": -3.22}, "η_in_HSE06": 0.98}, {"nucleus": "⁶⁷Zn", "count": 1, "place_Å": "0.00 -5.47 0.03", "from_the_nearest_atom_with_the_most_spin_Å": 3.32, "neighbours": "4 O at 1.95 to 1.98 Å", "spin_on_each_atom": {"HSE06": -0.002, "DD-PBE0": -0.002, "r²SCAN": 0.002, "PBEsol": 0.003, "PBEsol on the mesh": 0.003}, "spin_in_its_sphere_in_HSE06": {"s": -0.001, "p": -0.001}, "isotropic_a_MHz": {"HSE06": -2.33, "DD-PBE0": -2.48, "r²SCAN": -4.45, "PBEsol": -3.52, "PBEsol on the mesh": -3.24}, "axial_b_MHz": {"HSE06": 0.09, "DD-PBE0": 0.1, "r²SCAN": 0.39, "PBEsol": 0.45, "PBEsol on the mesh": 0.27}, "principal_values_in_HSE06_MHz": [-2.51, -2.34, -2.15], "quadrupole_coupling_eQVzz/h_MHz": {"HSE06": -2.92, "DD-PBE0": -2.93, "r²SCAN": -1.77, "PBEsol": -1.48, "PBEsol on the mesh": -1.95}, "η_in_HSE06": 0.43}, {"nucleus": "⁶⁷Zn", "count": 2, "place_Å": "-1.63 -4.53 -2.62", "from_the_nearest_atom_with_the_most_spin_Å": 3.34, "neighbours": "4 O at 1.96 to 1.99 Å", "spin_on_each_atom": {"HSE06": -0.001, "DD-PBE0": -0.001, "r²SCAN": 0.001, "PBEsol": 0.002, "PBEsol on the mesh": 0.002}, "isotropic_a_MHz": {"HSE06": -1.07, "DD-PBE0": -1.14, "r²SCAN": -2.66, "PBEsol": -2.25, "PBEsol on the mesh": -2.2}, "axial_b_MHz": {"HSE06": 0.09, "DD-PBE0": 0.08, "r²SCAN": -0.24, "PBEsol": -0.3, "PBEsol on the mesh": 0.2}, "principal_values_in_HSE06_MHz": [-1.18, -1.14, -0.9], "axis_of_b_in_HSE06": "0.38 0.81 0.45", "quadrupole_coupling_eQVzz/h_MHz": {"HSE06": 3.58, "DD-PBE0": 3.59, "r²SCAN": 2.86, "PBEsol": 2.59, "PBEsol on the mesh": 2.72}, "η_in_HSE06": 0.98}], "agreement_between_methods": {"about": "Each is against HSE06. The overlap is 1 − Σ|s − s′|/Σ(|s| + |s′|) over all atoms, and is 1 where their spins are the same. The counts and the mean are over the shells above that have a principal value of 5 MHz or more in HSE06, and the mean is of the changes' sizes, in the principal value whose axis lies nearest to that of HSE06's largest. DD-PBE0 has nearly HSE06's share of exact exchange in this host, so their agreement is little test.", "DD-PBE0": {"overlap_of_the_atoms'_spins": 0.98, "shells_with_the_same_sign_of_a": "5 of 5", "same_strongest_shell": true, "mean_change_in_the_largest_principal_value_percent": 3}, "r²SCAN": {"overlap_of_the_atoms'_spins": 0.54, "shells_with_the_same_sign_of_a": "4 of 5", "same_strongest_shell": true, "mean_change_in_the_largest_principal_value_percent": 28}, "PBEsol": {"overlap_of_the_atoms'_spins": 0.44, "shells_with_the_same_sign_of_a": "4 of 5", "same_strongest_shell": true, "mean_change_in_the_largest_principal_value_percent": 49}}, "host_crystal": {"space_group": "P6_3mc", "primitive_cell_Å": ["3.2354 0.0000 0.0000", "-1.6177 2.8020 0.0000", "0.0000 0.0000 5.2115"], "supercell_matrix": [[2, 4, -1], [1, -3, -1], [-4, -3, -1]], "nearest_image_Å": 12.4}, "run_times": ["a rough start in PBEsol or PBEsol+U, an HSE06 relaxation, and the couplings in HSE06 and then in the three other methods, and in PBEsol on a mesh, in VASP (140 atoms): 4,042 s on 32 vCPUs (Intel Xeon)."]}